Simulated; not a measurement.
{"formula": "BaEu2PtO5", "space_group": "P-4b2", "property": "magnetic moments under pressure", "method": {"name": "r²SCAN, from cells of slightly less and more volume with the shape and atoms relaxed, at 0 K", "program": "dft", "known_error": "In our tests of r²SCAN on three strongly magnetic metals, the net moment's fall with pressure was within 12% of the measured one in two of them, but three times too small in YFe₂, and in 29 crystals whose d ln m/d ln V was 1 or more, another meta-GGA found no magnetic order in half, and typically differed by a factor of two in the rest."}, "notes": ["The values leave out spin–orbit coupling.", "The remaining notes are on the crystal's structure and ground state.", "r²SCAN can make the volume of a compound of divalent Eu 5% too small. It also binds trivalent Eu too weakly, by about 0.6 eV for each Eu atom beyond its usual error, in our test against measurement.", "r²SCAN can choose the wrong magnetic order in a metal."], "caution": "The crystal's structure or ground state is in some doubt; see the notes after the results.", "values": {"log_moment_slope_with_log_volume": 0.26, "hydrostatic_bulk_modulus_GPa": 124}, "structure": {"cell": {"a": 6.7, "c": 5.905}, "sites": [["Ba", "2a", 0, 0, 0], ["Eu", "4h", 0.1767, 0.6767, 0.5], ["Pt", "2c", 0, 0.5, 0], ["O", "2b", 0, 0, 0.5], ["O", "8i", 0.1392, 0.3571, 0.2495]], "relaxed_in": "r²SCAN", "starting_structure": "a measured one from the Crystallography Open Database"}, "ground_state": {"method": "r²SCAN", "program": "dft", "energy_above_hull_meV_per_atom": 0, "magnetic_order": "ferromagnetic"}, "notes_on_the_results": {"notes": ["With 2% less and more volume (steps of 0.02 in ln V), and the shape and atoms relaxed, in the same magnetic order, the pressure changes by +2.60 and −2.37 GPa, which is a bulk modulus of 124 GPa. Each 1% of volume changes a by 0.38% and c by 0.25%.", "The integral of the spin density's size, which is 1.48 μB per atom, changes by −0.52% when squeezed and by +0.54% when stretched, so d ln m/d ln V is 0.26. The net moment doesn't change.", "The remaining notes are on the crystal's structure and ground state.", "The crystal's structure is within 0.1 Å of space group P4/mbm.", "Its Eu has a moment of about 6 μB, which marks it as trivalent, or nearly so. The real trivalent ion has no moment in its ground state, since its orbital moment, which is left out here, cancels its spin. r²SCAN also puts its one empty majority-spin 4f level at or just above the Fermi level, which closes any real gap or makes it far too narrow.", "r²SCAN puts europium's filled 4f states too high, which often closes a gap, and then makes its magnetic order unreliable. In that functional the crystal's electrons nearly fill whole bands, so the real one may well be a semiconductor."]}, "run_times": {"this_property": ["r²SCAN relaxation in a fixed cell, 5 runs (18 atoms, 320 k-points, spin-polarised): from 53 s (1 step) to 1.8 min (4 steps) on 16 vCPUs (AMD EPYC), summing to 6.1 min."]}}